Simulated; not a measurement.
{"formula": "PdNb3S6", "space_group": "P6_322", "property": "orbital make-up of the electronic states", "method": {"name": "r²SCAN, with Löwdin's projections of the states", "program": "our DFT code", "known_error": "In our tests on 61 crystals, our DFT code and VASP agreed within 0.05 eV on a centre and 1 point on a share nine times in ten, but another choice of orbitals often changes a share by 10 to 60% of itself, and typically moves a centre by 0.1 eV, or by 0.3 for an early metal's d and 0.7 for a metal's p."}, "notes": ["Our DFT code projects the states on free atoms' orbitals, made orthogonal by Löwdin's method, and our own script averages over energy, so counts and shares are approximate.", "A shell's centre is the mean energy of the middle 80% of its filled states, over all its element's atoms, and its marks are the means around their 10% and 90% points. Its count includes its share of the bonds, so a formally empty shell has one too.", "Energies are from the Fermi level, and states are counted down to −12 eV, or −17 for Nb 4d and S 3p. A shell may have gaps between its marks, so its centre is a mean and needn't be a level. Weight in a distant band can pull a mark far out, and the centre too.", "Densities of states are of both spins, and are converged to about 5%, except beside narrow peaks and in dips. Those at the Fermi level are averaged over about 0.1 eV, so beside a steep edge they take in its tail.", "The rest of the states lies in shells that aren't named, such as most elements' outer s, or in no orbital, as between the atoms. Most metals' empty p shells aren't projected on, so their neighbours' counts and shares take in part of that weight."], "caution": "The crystal's structure or ground state is in some doubt; see the notes after the results.", "structure": {"cell": {"a": 5.83, "c": 12.343}, "sites": [["Pd", "2c", "1/3", "2/3", 0.25], ["Nb", "2a", 0, 0, 0], ["Nb", "4f", "1/3", "2/3", 0.5023], ["S", "12i", 0.0047, 0.3331, 0.6255]], "relaxed_in": "r²SCAN", "starting_structure": "a calculated one from the Open Quantum Materials Database"}, "values": {"filled_shells": {"Pd 4d": {"electrons_per_atom": 8.9, "centre_eV": -3.29, "lower_mark_eV": -5.7, "upper_mark_eV": -1.1}, "Nb 4d": {"electrons_per_atom": 4.1, "centre_eV": null, "lower_mark_eV": null, "upper_mark_eV": -0.5}, "S 3p": {"electrons_per_atom": 4.4, "centre_eV": -4.01, "lower_mark_eV": -6.1, "upper_mark_eV": -1.7}}, "states_at_the_fermi_level_per_eV_per_atom": 0.71, "mean_states_per_eV_per_atom_in_ranges_from_the_fermi_level": {"−1.5 to 0 eV": 0.44, "−0.3 to 0 eV": 0.57, "0 to 0.3 eV": 0.59, "0 to 1.5 eV": 0.2}, "shares_at_the_fermi_level_percent": {"Nb 4d": 47, "S 3p": 27, "Pd 4d": 19, "the rest": 7}, "states_at_the_fermi_level_per_eV_per_atom_of_its_element": {"Pd 4d": 1.36, "Nb 4d": 1.11, "S 3p": 0.33}}, "ground_state": {"method": "r²SCAN", "program": "our DFT code", "energy_above_hull_meV_per_atom": 5, "magnetic_order": "antiferromagnetic", "kind_of_order_is_decided_in_this_method": false}, "notes_on_the_results": {"notes": ["Part of Nb 4d lies far down, among the s bands, which pull its lower mark down to −9.3 eV, and can pull its centre too, which comes out at −3.33 eV, so neither is given as a value.", "Within 1.5 eV of the Fermi level the density of states, per eV and atom and averaged over about 0.1 eV, is highest (0.72) at −0.05 eV. It stays above half of that from −0.58 to +0.38 eV. Unaveraged, it is under 0.002, as in a gap or a very light band, from about +0.83 to +1.63 eV.", "The remaining notes are on the crystal's structure and ground state.", "The magnetic order is undecided, since the lowest states are too close to rank with confidence. Only some starts reach its moments, and DFT often gives such a metal moments that the real one lacks, so this one's may not be real."]}, "run_times": {"this_property": ["Our DFT code, r²SCAN single point with density of states (40 atoms, 147 k-points, 507-point k-mesh for the density of states, spin-polarised): 5.5 min on 16 vCPUs (AMD EPYC)."]}}